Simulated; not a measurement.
{"material": "amorphous SiO₂/largely crystalline HfO₂ with an oxide layer of 50% Ga and 50% Gd", "family": "dipole layers between amorphous silica and largely crystalline hafnia", "design": {"dopant": "Ga", "codopant": "Gd", "share": 50}, "added_cations_1e14_per_cm2": {"Ga": 3.63, "Gd": 3.63}, "method": "Learned potentials made this structure. NEP89 quenched the two films, and PET-MAD relaxed them, and then, with every mass set to 25 u, melted the middle of the stack at 5000 K, held it at 3200 K for 4.5 ps, cooled it to 1400 K in 9 ps and then to 100 K, and relaxed it. r²SCAN in VASP at 420 eV (PAW, Γ point, dipole correction) then relaxed it for up to 12 steps, towards 0.12 eV/Å. Atoms tagged 0 stayed where the potentials put them, and those tagged 2 moved as one body. A threshold shift is the vacuum step of a blank, which is the same stack with a layer of HfO₂, less this stack's. The learned potential is poor for open 4f shells, so it melted Y in place of Gd, and only the DFT relaxation tells the two apart. There Gd is trivalent, with its 4f electrons held in the core, so their levels are left out of the gap. Our DFT code has no PAW file of Eu, Gd or Yb with 4f in the core, so VASP calculated these cells. The undoped ones are our DFT code's.", "check_against_measurements": "This method missed its check: for six elements, differences between mean shifts were 0.32 V off, where 0.25 was allowed and predicting no change gives 0.44. That supports a large change's direction, and not its size. The other quantities are unchecked. No measured shift was compared for Ga. Measured with Gd alone, in other stacks: about −0.35 V from a cap of unknown dose, though +0.11 V without the gate's silicon overlayer (Caraveo-Frescas et al., Applied Physics Letters, 2012).", "limits": "There is no silicon channel, gate metal or fixed charge, and the layer was put at the interface by hand. The potentials have no explicit long-range electrostatics. PET-MAD's energies favour large dipoles more than r²SCAN's do, so it probably exaggerates differences between layers. The slab's free faces can set its gap. The melt's height is fixed by an assumed volume for each oxide, which the added thickness mostly repeats.", "note": "This is one small glass. Its step scatters from glass to glass by 0.6 to 1.2 V, depending on the layer, so only the mean of many is a prediction. A state's shares are of its weight inside VASP's PAW spheres, and another division would give other shares.", "zero_of_the_shifts": "The blank only adds HfO₂ to HfO₂, which should shift nothing, yet its vacuum step lies 0.26 ± 0.05 V from that of the stack with no layer, for an unknown cause. So the zero of these shifts is unsure by about that much, and those from the blank were mostly more negative than the measured ones. This layer's mean shift is negative from the blank and positive from the stack with no layer, so the calculation doesn't show which way it moves a threshold.", "threshold_shift_of_all_cells_V": {"mean": -0.247, "standard_error": 0.072, "cells": 127, "mean_from_the_stack_with_no_layer": 0.017}, "r2SCAN": {"vacuum_step_hafnia_less_silica_eV": -1.538, "slab_gap_eV": 4.269, "highest_filled_state_shares": {"O": 0.96, "Si": 0.0, "Hf": 0.0, "Gd": 0.03, "Ga": 0.01}, "lowest_empty_state_shares": {"O": 0.38, "Si": 0.03, "Hf": 0.17, "Gd": 0.14, "Ga": 0.28}, "threshold_shift_V": 0.522, "largest_force_left_eV_per_angstrom": 0.427, "dopants": {"Ga": {"effective_coordination_number": 3.93, "oxygen_bond_angstrom": 1.851, "share_of_its_oxygens_on_Si": 0.38, "share_of_its_oxygens_on_Hf": 0.46}, "Gd": {"effective_coordination_number": 5.41, "oxygen_bond_angstrom": 2.284, "share_of_its_oxygens_on_Si": 0.24, "share_of_its_oxygens_on_Hf": 0.76}}, "Si_O_Si_bridges": 44, "oxygens_on_one_Si": 8, "O_O_bonds": 0}, "structure_from_the_learned_potentials": {"cell_angstrom": [10.5, 10.5, 29.0], "elements": "O Si O O O Si Si Si Si O O Si O O O O Si O O O O O O Si O Si O O O O O Si O O O O Si O O Si O O Si O Si Si O O O Si Si Si Si O Si Si O Si O O O Si Si O O O O O O O O O O Hf O O O Hf Hf Hf O O O Hf O O O O Hf Hf Hf Hf O Hf Hf O O O O O Hf Hf O O O Hf Hf Hf O O O O O O O Hf O O O O O O O Hf O O Hf Hf Hf O O Hf O O O O Hf O O O O O O Hf O Gd Ga O O Ga Gd O Gd O O O Gd O O Ga Ga O O O", "tags": "10011101111111000001100011010111011110101011100001010001110100000111000122221112212121111111212211222121222122221112111221121212211122112211221211111111111111111111", "positions_angstrom": [[4.828, 0.307, 11.587], [4.524, 10.298, 5.873], [1.972, 4.996, 6.419], [3.201, 0.124, 9.568], [7.265, 3.81, 10.76], [4.408, 4.179, 12.577], [3.104, 3.962, 6.99], [0.789, 8.033, 12.351], [5.464, 9.267, 11.37], [2.245, 1.308, 11.324], [10.237, 5.398, 13.857], [3.424, 2.672, 15.147], [3.404, 3.324, 13.594], [10.29, 0.582, 11.603], [4.598, 0.019, 7.511], [3.506, 0.895, 5.21], [0.924, 6.164, 6.885], [7.426, 4.479, 6.266], [9.435, 8.549, 8.583], [0.926, 9.56, 9.71], [6.986, 9.081, 11.789], [1.912, 10.171, 6.815], [0.801, 6.593, 8.454], [9.848, 1.529, 6.218], [1.937, 6.374, 16.246], [9.014, 5.272, 12.826], [3.828, 8.836, 5.649], [2.063, 9.275, 16.247], [4.62, 3.964, 6.322], [4.259, 5.665, 13.24], [9.524, 2.639, 10.242], [0.304, 8.006, 9.36], [3.237, 8.404, 8.168], [7.819, 1.579, 12.012], [7.922, 6.455, 12.945], [3.968, 7.671, 14.634], [3.746, 1.148, 10.68], [7.57, 10.186, 7.467], [8.231, 3.871, 13.231], [2.565, 8.672, 6.693], [1.654, 9.415, 12.19], [9.697, 3.078, 6.624], [9.006, 1.257, 10.916], [4.472, 8.16, 12.111], [7.239, 3.099, 12.226], [2.15, 1.126, 6.093], [9.974, 0.565, 7.531], [9.91, 5.659, 6.501], [6.497, 2.114, 6.854], [4.601, 3.979, 9.429], [7.138, 0.727, 6.283], [1.215, 0.002, 11.08], [8.919, 4.444, 6.972], [8.658, 4.427, 8.591], [4.135, 9.626, 8.796], [8.768, 4.074, 10.15], [5.285, 9.037, 9.753], [3.632, 7.203, 13.112], [6.092, 4.233, 8.469], [4.422, 2.384, 9.849], [2.488, 2.455, 6.989], [8.942, 10.105, 8.349], [6.124, 3.7, 6.925], [1.508, 7.546, 6.211], [8.492, 1.073, 5.438], [9.449, 5.084, 11.222], [8.51, 0.255, 9.763], [0.276, 7.458, 10.894], [3.309, 4.565, 8.455], [6.03, 0.002, 5.337], [0.724, 1.404, 5.36], [4.34, 4.577, 10.957], [3.614, 2.783, 21.972], [5.364, 3.9, 22.253], [0.118, 5.31, 21.771], [5.358, 5.27, 23.722], [3.575, 9.303, 18.284], [7.168, 0.445, 19.683], [7.156, 5.519, 19.69], [7.117, 1.317, 23.363], [7.115, 0.06, 21.781], [1.903, 1.512, 19.88], [1.863, 0.02, 23.735], [5.27, 2.876, 18.265], [7.112, 8.034, 21.964], [5.352, 9.426, 20.136], [1.89, 9.52, 20.228], [0.318, 9.244, 18.229], [1.891, 7.737, 17.705], [3.56, 0.24, 19.723], [0.036, 5.448, 19.569], [1.928, 2.86, 18.363], [3.603, 5.31, 21.772], [9.028, 2.562, 17.664], [8.868, 3.898, 22.256], [8.861, 5.273, 23.723], [3.587, 1.454, 17.896], [5.326, 4.107, 20.1], [8.87, 0.021, 23.733], [5.365, 0.021, 23.736], [5.362, 9.151, 22.263], [3.644, 5.566, 19.664], [3.611, 0.059, 21.779], [9.015, 1.38, 16.069], [0.117, 2.783, 21.974], [3.608, 6.562, 23.357], [1.865, 3.901, 22.26], [0.258, 0.203, 19.671], [0.116, 0.061, 21.775], [0.111, 8.035, 21.967], [5.368, 2.463, 23.782], [1.857, 7.714, 23.786], [8.798, 4.193, 19.984], [5.414, 6.716, 19.871], [8.951, 1.425, 19.431], [3.616, 1.314, 23.363], [5.368, 1.448, 19.768], [10.39, 6.714, 17.814], [2.123, 3.4, 15.935], [1.867, 2.463, 23.79], [5.362, 7.711, 23.785], [1.883, 6.632, 19.494], [7.116, 9.514, 18.266], [7.11, 6.564, 23.352], [0.218, 3.966, 18.035], [7.107, 5.309, 21.767], [5.393, 8.235, 18.482], [8.863, 9.151, 22.259], [0.117, 1.312, 23.363], [0.448, 1.411, 17.79], [3.936, 6.835, 17.832], [8.96, 8.189, 18.393], [7.119, 2.784, 21.969], [8.858, 7.713, 23.784], [8.886, 6.708, 19.883], [1.846, 4.149, 20.07], [1.86, 9.151, 22.26], [3.61, 8.034, 21.973], [3.571, 4.191, 18.15], [8.713, 4.372, 16.485], [1.861, 5.271, 23.733], [8.866, 2.464, 23.79], [8.932, 9.455, 20.088], [0.111, 6.565, 23.356], [5.731, 3.258, 12.771], [7.329, 10.424, 16.148], [3.585, 10.3, 16.498], [9.977, 8.403, 13.242], [8.965, 9.081, 16.483], [8.114, 8.248, 12.994], [0.178, 10.325, 16.186], [2.026, 7.069, 12.889], [3.908, 5.473, 16.041], [6.539, 4.464, 17.986], [4.728, 3.267, 15.984], [7.255, 6.949, 17.93], [0.308, 5.021, 15.846], [7.112, 8.933, 14.454], [6.992, 1.747, 17.786], [7.3, 5.49, 16.632], [5.705, 8.001, 15.079], [5.268, 9.33, 16.409], [3.377, 1.059, 15.155], [6.005, 6.242, 15.624]]}, "structure_after_r2SCAN": {"cell_angstrom": [10.5, 10.5, 29.0], "elements": "O Si O O O Si Si Si Si O O Si O O O O Si O O O O O O Si O Si O O O O O Si O O O O Si O O Si O O Si O Si Si O O O Si Si Si Si O Si Si O Si O O O Si Si O O O O O O O O O O Hf O O O Hf Hf Hf O O O Hf O O O O Hf Hf Hf Hf O Hf Hf O O O O O Hf Hf O O O Hf Hf Hf O O O O O O O Hf O O O O O O O Hf O O Hf Hf Hf O O Hf O O O O Hf O O O O O O Hf O Gd Ga O O Ga Gd O Gd O O O Gd O O Ga Ga O O O", "tags": "10011101111111000001100011010111011110101011100001010001110100000111000122221112212121111111212211222121222122221112111221121212211122112211221211111111111111111111", "positions_angstrom": [[4.962, 0.35, 11.522], [4.524, 10.298, 5.873], [1.972, 4.996, 6.419], [3.224, 0.101, 9.627], [7.347, 3.771, 10.72], [4.568, 4.319, 12.484], [3.104, 3.962, 6.99], [0.959, 8.041, 12.294], [5.623, 9.329, 11.223], [2.309, 1.344, 11.333], [10.431, 5.573, 13.584], [3.579, 2.955, 14.96], [3.472, 3.486, 13.381], [10.388, 0.552, 11.584], [4.598, 0.019, 7.511], [3.506, 0.895, 5.21], [0.924, 6.164, 6.885], [7.426, 4.479, 6.266], [9.435, 8.549, 8.583], [0.941, 9.567, 9.654], [7.153, 9.118, 11.577], [1.912, 10.171, 6.815], [0.801, 6.593, 8.454], [9.848, 1.529, 6.218], [2.295, 6.7, 15.981], [9.13, 5.395, 12.677], [3.828, 8.836, 5.649], [2.344, 9.498, 15.886], [4.62, 3.964, 6.322], [4.474, 5.8, 13.186], [9.642, 2.655, 10.258], [0.318, 8.009, 9.341], [3.237, 8.404, 8.168], [7.964, 1.628, 12.061], [8.056, 6.591, 12.822], [4.212, 7.951, 14.416], [3.808, 1.182, 10.688], [7.57, 10.186, 7.467], [8.37, 3.998, 13.153], [2.565, 8.672, 6.693], [1.838, 9.409, 12.072], [9.697, 3.078, 6.624], [9.109, 1.271, 10.918], [4.625, 8.193, 11.883], [7.364, 3.156, 12.218], [2.15, 1.126, 6.093], [9.974, 0.565, 7.531], [9.91, 5.659, 6.501], [6.497, 2.114, 6.854], [4.633, 4.015, 9.392], [7.138, 0.727, 6.283], [1.324, 0.008, 11.006], [8.919, 4.444, 6.972], [8.658, 4.427, 8.591], [4.135, 9.626, 8.796], [8.838, 4.063, 10.115], [5.397, 9.106, 9.624], [3.826, 7.324, 12.971], [6.092, 4.233, 8.469], [4.424, 2.435, 9.855], [2.488, 2.455, 6.989], [8.942, 10.105, 8.349], [6.124, 3.7, 6.925], [1.508, 7.546, 6.211], [8.492, 1.073, 5.438], [9.495, 5.167, 11.081], [8.558, 0.3, 9.762], [0.376, 7.458, 10.871], [3.309, 4.565, 8.455], [6.03, 0.002, 5.337], [0.724, 1.404, 5.36], [4.493, 4.692, 10.887], [3.965, 3.263, 21.614], [5.715, 4.379, 21.895], [0.468, 5.789, 21.413], [5.708, 5.75, 23.364], [3.929, 9.796, 17.934], [7.512, 0.902, 19.342], [7.478, 5.972, 19.343], [7.468, 1.796, 23.004], [7.466, 0.54, 21.423], [2.222, 1.95, 19.591], [2.214, 0.5, 23.376], [5.592, 3.292, 17.992], [7.463, 8.513, 21.606], [5.698, 9.88, 19.787], [2.252, 9.967, 19.875], [0.657, 9.677, 17.902], [2.175, 8.103, 17.38], [3.899, 0.719, 19.388], [0.364, 5.907, 19.242], [2.263, 3.3, 18.093], [3.954, 5.79, 21.413], [9.378, 2.994, 17.407], [9.219, 4.378, 21.898], [9.212, 5.753, 23.365], [3.922, 1.986, 17.684], [5.668, 4.567, 19.782], [9.221, 0.5, 23.375], [5.716, 0.501, 23.378], [5.713, 9.631, 21.905], [3.986, 6.032, 19.335], [3.962, 0.539, 21.421], [9.35, 1.855, 15.797], [0.468, 3.263, 21.616], [3.959, 7.041, 22.999], [2.216, 4.38, 21.902], [0.611, 0.64, 19.332], [0.467, 0.541, 21.417], [0.462, 8.515, 21.608], [5.719, 2.943, 23.424], [2.208, 8.194, 23.428], [9.106, 4.648, 19.639], [5.776, 7.177, 19.543], [9.309, 1.856, 19.141], [3.967, 1.794, 23.004], [5.722, 1.89, 19.48], [10.715, 7.156, 17.476], [2.35, 3.736, 15.768], [2.218, 2.943, 23.432], [5.713, 8.191, 23.426], [2.192, 7.049, 19.177], [7.446, 9.98, 17.909], [7.46, 7.044, 22.994], [0.538, 4.392, 17.789], [7.458, 5.789, 21.409], [5.74, 8.681, 18.168], [9.214, 9.631, 21.901], [0.468, 1.792, 23.005], [0.793, 1.841, 17.508], [4.25, 7.306, 17.569], [9.303, 8.656, 18.057], [7.47, 3.264, 21.611], [9.209, 8.193, 23.425], [9.216, 7.157, 19.522], [2.203, 4.608, 19.757], [2.211, 9.631, 21.902], [3.961, 8.514, 21.614], [3.903, 4.642, 17.853], [9.023, 4.787, 16.279], [2.212, 5.751, 23.375], [9.217, 2.944, 23.431], [9.265, 9.902, 19.741], [0.461, 7.045, 22.998], [5.859, 3.358, 12.757], [7.67, 10.862, 15.774], [3.856, 10.515, 16.155], [10.175, 8.491, 13.179], [9.331, 9.553, 16.163], [8.339, 8.385, 12.807], [0.572, 10.807, 15.816], [2.226, 7.102, 12.804], [4.282, 5.785, 15.832], [6.726, 4.972, 17.64], [4.956, 3.518, 15.675], [7.596, 7.415, 17.588], [0.643, 5.385, 15.59], [7.398, 9.262, 14.183], [7.347, 2.239, 17.54], [7.615, 5.913, 16.321], [5.96, 8.356, 14.782], [5.582, 9.716, 16.062], [3.389, 1.351, 14.998], [6.321, 6.629, 15.312]]}, "run_times": ["melt and quench of 2 cells with the learned potential PET-MAD, 64 runs (164 atoms): 2,057 to 6,006 s each on 4 vCPUs (AMD EPYC, Intel Xeon).", "r²SCAN relaxation in VASP, 128 runs (164 atoms): 803 to 10,857 s each on 16 vCPUs (AMD EPYC, Intel Xeon).", "HSE06 single point in VASP, 4 runs (164 atoms): 1,574 to 2,315 s each on 16 vCPUs (AMD EPYC, Intel Xeon)."]}